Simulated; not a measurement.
{"formula": "RbAg2AsS4", "space_group": "I222", "property": "orbital make-up of the electronic states", "method": {"name": "r²SCAN+rVV10, with Löwdin's projections of the states", "program": "our DFT code", "known_error": "In our tests on 61 crystals, our DFT code and VASP agreed within 0.05 eV on a centre and 1 point on a share nine times in ten, but another choice of orbitals often changes a share by 10 to 60% of itself, and typically moves a centre by 0.1 eV, or by 0.3 for an early metal's d and 0.7 for a metal's p."}, "notes": ["Our DFT code projects the states on free atoms' orbitals, made orthogonal by Löwdin's method, and our own script averages over energy, so counts and shares are approximate.", "A shell's centre is the mean energy of the middle 80% of its filled states, over all its element's atoms, and its marks are the means around their 10% and 90% points. Its count includes its share of the bonds, so a formally empty shell has one too.", "Energies are from the valence-band top, and states are counted down to −12 eV, or −17 for Rb 4p, As 4s, As 4p and S 3p. A shell may have gaps between its marks, so its centre is a mean and needn't be a level. Weight in a distant band can pull a mark far out, and the centre too.", "The shares of the highest filled and the lowest empty state are means over any states that are degenerate with them. Those within 0.3 eV can differ, since a flatter band nearby can outweigh that state.", "The rest of the states lies in shells that aren't named, such as most elements' outer s, or in no orbital, as between the atoms. At the lowest empty state it is so large that the named shells are a poor description. Most metals' empty p shells aren't projected on, so their neighbours' counts and shares take in part of that weight.", "These states are calculated without spin–orbit coupling, which would split Rb 4p.", "The remaining notes are on the crystal's structure and ground state.", "r²SCAN+rVV10 puts Cu's and Ag's filled d levels too high, so such a compound's gap is typically 0.6 to 1.1 eV too narrow, and can close."], "values": {"filled_shells": {"Rb 4p": {"electrons_per_atom": 6.0, "centre_eV": -10.81, "lower_mark_eV": -10.9, "upper_mark_eV": -10.5}, "Ag 4d": {"electrons_per_atom": 9.8, "centre_eV": -3.85, "lower_mark_eV": -5.0, "upper_mark_eV": -2.3}, "As 4s": {"electrons_per_atom": 1.4, "centre_eV": -13.98, "lower_mark_eV": -16.5, "upper_mark_eV": -9.3}, "As 4p": {"electrons_per_atom": 2.7, "centre_eV": null, "lower_mark_eV": null, "upper_mark_eV": -4.1}, "S 3p": {"electrons_per_atom": 4.7, "centre_eV": -3.42, "lower_mark_eV": -6.6, "upper_mark_eV": -1.4}}, "shares_within_0.3_eV_of_the_valence_band_top_percent": {"S 3p": 65, "Ag 4d": 28, "As 4p": 1, "the rest": 6}, "shares_within_0.3_eV_of_the_conduction_band_bottom_percent": {"S 3p": 56, "As 4s": 22, "Ag 4d": 3, "As 4p": 1, "the rest": 18}, "shares_of_the_highest_filled_state_percent": {"S 3p": 67, "Ag 4d": 28, "the rest": 4}, "shares_of_the_lowest_empty_state_percent": {"S 3p": 26, "As 4s": 11, "Ag 4d": 3, "the rest": 59}}, "structure": {"cell": {"a": 6.648, "b": 7.01, "c": 8.249}, "sites": [["Rb", "2a", 0, 0, 0], ["Ag", "4j", 0, 0.5, 0.197], ["As", "2c", 0, 0, 0.5], ["S", "8k", 0.1875, 0.1844, 0.3497]], "relaxed_in": "r²SCAN+rVV10", "starting_structure": "a calculated one from the Alexandria database"}, "ground_state": {"method": "r²SCAN+rVV10", "program": "our DFT code", "energy_above_hull_meV_per_atom": 0, "magnetic_order": "none"}, "notes_on_the_results": {"notes": ["Part of As 4p lies far down, among the s bands, which pull its lower mark down to −13.8 eV, and can pull its centre too, which comes out at −7.93 eV, so neither is given as a value.", "The highest energy at which Rb 4p holds most of the states is −10.66 eV, and the next band begins 0.50 eV above that."]}, "run_times": {"this_property": ["Our DFT code, r²SCAN+rVV10 single point with density of states (8 atoms, 6×6×6 k-mesh, 12×12×12 k-mesh for the density of states): 40 s on 16 vCPUs (Intel Xeon)."]}}